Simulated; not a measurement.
{"formula": "Ho(OH)3", "space_group": "P6_3/m", "property": "surface energy and band edges", "of": {"face": "(1 0 -1 1)", "termination": "half a plane of H, with O at 0.51 Å, half a plane of H at 0.66 Å and O at 0.82 Å beneath it as cut"}, "method": {"name": "r²SCAN on a slab, with HSE06 for the band edges that are marked so", "program": "our DFT code", "known_error": "In our tests on ten faces, ionisation energies were on average 0.4 eV off in HSE06 and 0.8 in r²SCAN, and up to 1.1 and 1.7 too low (MgO), and seven faces' affinities 0.3 and 0.4 eV off on average, and up to 0.9 and 1.2; the surface energy is untested."}, "notes": ["The band edges are the crystal's own, and leave out the face's states in the gap.", "The cut isn't flat, but goes round some atoms.", "The band edges leave out the 4f levels of Ho, which may really lie in the gap and set the ionisation energy or the affinity.", "The slab is bare and stoichiometric. A learned potential (PET-OMat) chose its cut and starting positions, from which r²SCAN relaxed it, with its middle held. A reconstruction may have been missed.", "The remaining notes are on the crystal's structure and ground state.", "Ho is calculated as trivalent, with its 4f electrons held in the core, so their moment and levels are left out. Its PAW file is pslibrary's, regenerated with an added f projector that was set by agreement with VASP.", "The gap in r²SCAN is usually too narrow, but the 4f levels that are left out, above all Pr's and Tb's, can really lie inside a wide gap, and make the real one narrower still."], "caution": "Some of these results are doubtful; see the notes after them.", "structure": {"cell": {"a": 6.231, "c": 3.501}, "sites": [["Ho", "2c", "1/3", "2/3", 0.25], ["O", "6h", 0.396, 0.0842, 0.25], ["H", "6h", 0.2764, 0.1389, 0.25]], "relaxed_in": "r²SCAN", "starting_structure": "a measured one from the Crystallography Open Database", "slab": {"atoms": 84, "thickness_A": 17.6, "surface_cell": {"a": 6.23, "b": 7.15, "gamma": 64.2}}}, "values": {"surface_energy_J_per_m2": 0.51, "ionisation_energy_eV": 5.27, "electron_affinity_eV": 0.91, "ionisation_energy_hse06_eV": 6.04, "electron_affinity_hse06_eV": 0.54, "gap_at_face_eV": 4.21, "empty_surface_states_below_conduction_bottom_eV": 0.16, "tensile_surface_stress_averaged_over_directions_N_per_m": 1.8, "outer_atoms_move_out_from_slab_middle_A": {"H": 0.37}}, "ground_state": {"method": "r²SCAN", "program": "our DFT code", "energy_above_hull_meV_per_atom": 0, "magnetic_order_without_4f_moments": "none"}, "notes_on_the_results": {"notes": ["Relaxing moves H atoms by up to 1.1 Å, so the values are of a face that has rearranged, and may no longer end as it was cut.", "The lowest of the face's empty states lies only 1.06 eV under the vacuum level, and so may reach well outside the face.", "The cut breaks 15.0 Ho–O (2.39 Å) bonds per nm², besides 15.0 H···O (2.31 Å) hydrogen bonds, for the two new faces together.", "The remaining notes are on the crystal's structure and ground state.", "Learned potentials relaxed some other structures of this formula and put them higher, and DFT didn't calculate them, so one may still be lower."]}, "run_times": {"this_property": ["The learned potential PET-OMat, first guess at the structure, which DFT may not use (14 atoms): 10 s on 4 vCPUs (AMD EPYC).", "The learned potential PET-OMat, screening and relaxations of candidate slabs, 3 runs (at most 128 atoms): from 2.9 min (1 face) to 9.7 min (12 faces) on 16 vCPUs (AMD EPYC), summing to 16 min.", "Our DFT code, r²SCAN relaxation in a fixed cell, 6 runs (cell with vacuum): from 10 s (28 atoms, 15 k-points, 5 steps) to 32 s (84 atoms, 9 k-points, 6 steps) on 16 vCPUs (AMD EPYC), summing to 2.1 min.", "Our DFT code, r²SCAN single point, 6 runs: from 7 s (14 atoms, 96 k-points) to 25 s (56 atoms, 4 k-points, cell with vacuum) on 4 vCPUs (AMD EPYC), summing to 77 s.", "Our DFT code, r²SCAN single point, 6 runs (cell with vacuum): from 11 s (56 atoms, 8 k-points) to 19 s (84 atoms, 12 k-points) on 16 vCPUs, summing to 89 s.", "Our DFT code, r²SCAN single point with band energies, 3 runs (cell with vacuum): from 20 s (42 atoms, 24 k-points, bands at 28 k-points) to 39 s (84 atoms, 12 k-points, bands at 23 k-points) on 16 vCPUs (AMD EPYC), summing to 92 s.", "Our DFT code, r²SCAN single point with band energies, 2 runs (14 atoms, bands at 1 k-point): 5 s (54 k-points) and 6 s (96 k-points) on 4 vCPUs (AMD EPYC).", "Our DFT code, HSE06 single point, 4 runs: from 11 s (14 atoms, 54 k-points) to 6.2 min (56 atoms, 4 k-points, cell with vacuum) on 16 vCPUs (AMD EPYC), summing to 13 min.", "Together these used 9.3 vCPU-hours.", "These runs were for 3 cuts of its faces together."]}}